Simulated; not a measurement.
{"formula": "Mg2Zr3Rh3", "space_group": "P6_3/mcm", "property": "electric field gradients and quadrupole couplings", "method": {"name": "r²SCAN", "program": "dft", "known_error": "In our tests on 74 crystals, 83 quadrupole couplings of various elements lay typically 10% from the measured ones, and within 25% four times in five, though small ones can be far off."}, "notes": ["The gradients are for atoms at rest. Vzz is the tensor's principal value of largest size. A coupling is the size of eQVzz/h, for the isotope's tabulated quadrupole moment Q (Stone, IAEA, INDC(NDS)-0833, 2021)."], "caution": "Some of these results are doubtful; see the notes after them.", "structure": {"cell": {"a": 7.842, "c": 5.437}, "sites": [["Mg", "4d", "1/3", "2/3", 0], ["Zr", "6g", 0.2504, 0, 0.25], ["Rh", "6g", 0.6085, 0, 0.25]], "relaxed_in": "r²SCAN", "starting_structure": "a calculated one from the Alexandria database"}, "values": {"sites": {"Mg": {"Vzz_1e21_V_per_m2": 0.57, "asymmetry": 0.0, "Vzz_axis": "along c (towards a neighbouring Mg)", "isotope": "25Mg", "quadrupole_coupling_size_MHz": 2.74, "highest_NQR_line_MHz": 0.822}, "Zr": {"Vzz_1e21_V_per_m2": 4.51, "asymmetry": 0.04, "isotope": "91Zr", "quadrupole_coupling_size_MHz": 19.2, "highest_NQR_line_MHz": 5.76}, "Rh": {"Vzz_1e21_V_per_m2": -5.68, "asymmetry": 0.06}}}, "ground_state": {"method": "r²SCAN", "program": "dft", "energy_above_hull_meV_per_atom": 11, "magnetic_order": "none"}, "notes_on_the_results": {"notes": ["At Zr and Rh, a coarser mesh of k-points may change the gradient by up to a quarter, or by 0.04 × 10²¹ V/m² where it is small."]}, "run_times": {"this_property": ["r²SCAN single point with electric field gradients (16 atoms, 768 k-points): 15 s on 16 vCPUs (AMD EPYC).", "r²SCAN single point with electric field gradients (16 atoms, 441 k-points): 15 s on 4 vCPUs (AMD EPYC).", "Together these used 5.0 vCPU-minutes."]}}